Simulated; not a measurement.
{"formula": "K2UNpS6", "space_group": "P2_1/c", "property": "band gap", "method": {"name": "HSE06, without phonons or spin–orbit coupling", "program": "dft", "known_error": "We have no test on such magnets, and in our tests on four magnetic dioxides of actinides HSE06 missed the measured gap by 0.3 eV on average."}, "notes": ["The least direct gap is taken within one spin.", "HSE06 with spin–orbit coupling isn't set up here for magnets.", "Spin–orbit coupling, which is left out, splits a partly filled f shell, and may change this gap markedly.", "Coordinates of k are in the reciprocal axes of the conventional cell.", "The remaining notes are on the crystal's structure and ground state.", "A partly filled 5f shell has several states in r²SCAN, and a calculation can end in one that is up to 0.1 eV per atom above the lowest, with another gap and another ranking of the magnetic orders.", "The ground state's moments on neptunium are the spins alone, without the orbital moments that spin–orbit coupling brings. The real moments on neptunium, and their order, may be quite different, or they may vanish.", "r²SCAN puts the filled 5f levels of neptunium too high and the empty ones too low, so the real gap may be much wider than r²SCAN's.", "The ground state's two gaps alone don't show whether spin–orbit coupling has inverted the bands.", "r²SCAN+rVV10 can choose the wrong magnetic order, or give one to a crystal that really has none."], "structure": {"cell": {"a": 7.181, "b": 7.24, "c": 12.5, "beta": 125}, "sites": [["K", "4e", 0.2425, 0.0363, 0.75], ["U", "2a", 0, 0, 0], ["Np", "2d", 0.5, 0, 0.5], ["S", "4e", 0.174, 0.217, 0.4688], ["S", "4e", 0.2517, 0.7061, 0.4687], ["S", "4e", 0.3051, 0.008, 0.2443]], "relaxed_in": "r²SCAN+rVV10", "starting_structure": "a calculated one from the Alexandria database"}, "values": {"band_gap_eV": 1.45, "gap_type": "indirect", "valence_top_at": "zone-boundary point k = (0.5, 0, 0)", "conduction_bottom_at": "Γ", "least_direct_gap_eV": 1.49, "least_direct_gap_at": "Γ", "band_gap_with_spin_orbit_eV": null}, "ground_state": {"method": "r²SCAN+rVV10", "program": "dft", "energy_above_hull_meV_per_atom": 64, "band_gap_eV": 0.49, "band_gap_with_spin_orbit_eV": 0.26, "magnetic_order": "ferromagnetic"}, "notes_on_the_results": {"notes": ["Both edges belong to the majority spin."]}, "run_times": {"this_property": ["HSE06 single point with band energies (20 atoms, 18 k-points, bands at 8 k-points, spin-polarised): 33 min on 16 vCPUs (Intel Xeon).", "PBEsol+U single point, 2 runs (20 atoms, 4 k-points, spin-polarised): 44 to 76 s each on 4 vCPUs (Intel Xeon).", "PBEsol+U search for the lowest filling of the orbitals (20 atoms, 4 k-points, spin-polarised, light settings): 9.0 min on 4 vCPUs (Intel Xeon).", "HSE06 single point with band energies, with its SCF unconverged, 2 runs (20 atoms, 18 k-points, bands at 8 k-points, spin-polarised): 1.8 to 3.1 min each on 32 vCPUs (Intel Xeon).", "Together these used 12 vCPU-hours."]}}